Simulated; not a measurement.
{"formula": "Cs4Rb3NaF8", "space_group": "R-3m", "property": "relaxed structure and formation energy", "method": {"name": "r²SCAN", "program": "dft", "known_error": "On oxides and halides in our tests, it missed measured formation enthalpies by 0.07 eV per atom and volumes by 1% on average. Its competing phases and elements may have used any of our builds. Put on one zero, their energies agreed within 0.13 meV per atom in nine of ten, but about one magnetic run in fifty ended in another state."}, "notes": ["A learned potential took the relaxation's first steps, and DFT finished it. No distortion of lower symmetry was looked for, except any that an order of spins or orbitals brings, so the crystal may be unstable against one.", "The hull is built from a list of measured and predicted phases of these elements, in the same method. Most of those were relaxed by a learned potential and then loosely by DFT, which in a few left the potential's cell as it was.", "A label such as Cs1 counts that element's sites, in the structure's order.", "The formation energy is relative to bcc Cs, bcc Rb, bcc Na and F₂ molecules.", "Our list of phases has no other structure of this formula, so none was compared.", "The gap of a halide in r²SCAN is typically 25 to 35% too narrow, by our tests."], "caution": "Some of these results are doubtful; see the notes after them.", "values": {"formation_energy_eV_per_atom": -2.82, "energy_above_hull_meV_per_atom": 54, "cohesive_energy_eV_per_atom": 3.64, "band_gap_eV": 6.13, "density_g_per_cm3": 4.26, "volume_Å3_per_atom": 23.44, "magnetic_order": "none", "dimensions_of_bonding": 3, "is_polar": false, "nearest_neighbours_Å": {"Na–F": 2.64, "Rb–F": 2.79, "Cs–F": 2.93}, "neighbours": {"Cs1": "6 F at 3.09 Å [CsF₆ octahedron]", "Cs2": "6 F (4 at 2.93 and 2 at 2.94 Å) [CsF₆ octahedron, angles 81 to 99°]", "Rb": "6 F (2 at 2.79 and 4 at 2.81 Å) [RbF₆ octahedron, angles 81 to 99°]", "Na": "6 F at 2.64 Å [NaF₆ octahedron]", "F1": "3 Rb at 2.79 Å and 3 Cs at 2.94 Å", "F2": "1 Na at 2.64 Å, 2 Rb at 2.81 Å and 3 Cs (2 at 2.93 and 1 at 3.09 Å)"}, "lowest_mixture_of_other_formulas": [{"formula": "CsF", "space_group": "Fm-3m", "share_of_atoms": 0.5, "formation_energy_eV_per_atom": -2.856, "structure_is_from": "the Materials Project"}, {"formula": "RbF", "space_group": "Fm-3m", "share_of_atoms": 0.375, "formation_energy_eV_per_atom": -2.87, "structure_is_from": "the Materials Project"}, {"formula": "NaF", "space_group": "Fm-3m", "share_of_atoms": 0.125, "formation_energy_eV_per_atom": -2.951, "structure_is_from": "the Materials Project"}], "energy_above_that_mixture_meV_per_atom": 54}, "structure": {"cell": {"a": 8.076, "c": 19.918}, "sites": [["Cs", "3a", 0, 0, 0], ["Cs", "9e", 0.5, 0, 0], ["Rb", "9d", 0.5, 0, 0.5], ["Na", "3b", 0, 0, 0.5], ["F", "6c", 0, 0, 0.2437], ["F", "18h", 0.1571, 0.8429, 0.5733]], "relaxed_in": "r²SCAN", "before_relaxation": {"source": "a calculated one from the Alexandria database", "space_group": "R-3m", "cell": {"a": 8.206, "c": 20.221}, "sites": [["Cs", "3a", 0, 0, 0], ["Cs", "9e", 0.5, 0, 0], ["Rb", "9d", 0.5, 0, 0.5], ["Na", "3b", 0, 0, 0.5], ["F", "6c", 0, 0, 0.2445], ["F", "18h", 0.158, 0.842, 0.5744]]}}, "notes_on_the_results": {"notes": ["No moments survive from a start with parallel spins.", "Whether the band gap is direct is left open, since the calculated cell is nearly 4 copies of a smaller one, whose bands it folds together."]}, "run_times": {"relaxation_and_ground_state": ["The learned potential PET-MAD, first guess at the structure, which DFT may not use (16 atoms): 13 s on 4 vCPUs (Intel Xeon).", "r²SCAN single point, 2 runs (16 atoms): 20 s (5×5×5 k-mesh) and 21 s (3×3×3 k-mesh, spin-polarised) on 4 vCPUs (Intel Xeon).", "r²SCAN relaxation (16 atoms, 3×3×3 k-mesh, 4 steps): 21 s on 4 vCPUs (Intel Xeon).", "r²SCAN single point with band energies (16 atoms, 3×3×3 k-mesh, bands at 35 k-points): 10 s on 16 vCPUs (Intel Xeon).", "r²SCAN single point with band energies (16 atoms, 3×3×3 k-mesh, bands at 3 k-points): 11 s on 4 vCPUs (Intel Xeon).", "Together these used 8.4 vCPU-minutes."]}}